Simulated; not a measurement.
{"formula": "Ni2Pd6Cu3", "space_group": "P-1", "property": "magnetic ground state among collinear orders", "method": {"name": "r²SCAN", "program": "dft", "known_error": "On metals of V to Ni other than oxides and halides in our tests, it told rightly whether a magnet has a net moment or is an antiferromagnet in 82 of 96, made strong magnets' net moments 14% too large on average, and gave moments to 13 of 22 that have no magnetic order. Its competing phases and elements may have used any of our builds. Put on one zero, their energies agreed within 0.13 meV per atom in nine of ten, but about one magnetic run in fifty ended in another state."}, "notes": ["The moments are spins alone, and a site's is that within a sphere whose radius is about 0.4 of its atom's shortest bond.", "A label such as Pd1 counts that element's sites, in the structure's order.", "Moments that are too large can reverse the polarisation's sign, as they do in iron.", "In our tests r²SCAN made most magnetic metals' net moments too large, a few by over half. A weak moment can be several times too large, and even a large one may not be real."], "caution": "Some of these results are doubtful; see the notes after them.", "values": {"magnetic_order": "ferromagnetic", "kind_of_order_is_decided_in_this_method": true, "net_moment_μB_per_formula_unit": 3.01, "magnetisation_T": 0.24, "site_moments_μB": {"Ni": 1.11, "Pd1": 0.16, "Pd2": 0.16, "Pd3": 0.14}, "spin_polarisation_at_fermi_level_percent": -55, "list_of_orders": [{"order": "parallel spins", "energy_meV_per_magnetic_atom": 0}, {"order": "spins opposed in none of the Ni–Ni pairs at 2.68 Å, half at 4.59 Å and 1/3 at 4.61 Å", "energy_meV_per_magnetic_atom": 10.2}, {"order": "spins opposed in none of the Ni–Ni pairs at 2.68 Å, all at 4.59 Å and 2/3 at 4.61 Å", "energy_meV_per_magnetic_atom": 19.1}, {"order": "spins opposed in half of the Ni–Ni pairs at 2.68 Å, half at 4.59 Å and 1/3 at 4.61 Å", "energy_meV_per_magnetic_atom": 22}, {"order": "spins opposed in all of the Ni–Ni pairs at 2.68 Å, all at 4.59 Å and all at 4.61 Å", "energy_meV_per_magnetic_atom": 27}]}, "structure": {"cell": {"a": 4.616, "b": 5.972, "c": 6.018, "alpha": 107.58, "beta": 105.37, "gamma": 98.66}, "sites": [["Ni", "2i", 0.4546, 0.0912, 0.8189], ["Pd", "2i", 0.1064, 0.8321, 0.3654], ["Pd", "2i", 0.1889, 0.6533, 0.7326], ["Pd", "2i", 0.2787, 0.4541, 0.0965], ["Cu", "1a", 0, 0, 0], ["Cu", "2i", 0.3618, 0.2761, 0.454]], "relaxed_in": "r²SCAN", "starting_structure": "a calculated one from the Alexandria database"}, "ground_state": {"method": "r²SCAN", "program": "dft", "energy_above_hull_meV_per_atom": 43}, "notes_on_the_results": {"notes": ["By their coarse meshes of k-points, the list's energies can be several meV off.", "The polarisation is averaged over about 0.1 eV, and is negative since it favours the minority spin.", "This is the lowest state found from 20 collinear starts. The list's distances and energies, per Ni, are from rougher runs with fewer k-points, on the structure relaxed from parallel spins. With the two compared states relaxed and with the full k-points, the best other state of short period (spins opposed in none of the pairs at 2.68 Å, all at 4.59 Å and 2/3 at 4.61 Å) lies 18.1 meV per Ni higher. An order that turns over less often, as with two layers up and two down, or unevenly, as with one spin in four, lies closer to parallel spins, at +8.6 meV per Ni with the full k-points, but isn't counted as the best other state. The list leaves out further states, from +23 up."]}}